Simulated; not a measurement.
{"formula": "BaZrO3", "space_group": "I4/mcm", "property": "Seebeck coefficient against doping and temperature", "of": {"carriers": "holes"}, "method": {"name": "Boltzmann equation at a constant relaxation time, on HSE06's bands with spin–orbit coupling, as our own script fitted them to its levels and r²SCAN's", "program": "The DFT code and BoltzTraP2 26.3.1"}, "notes": ["BoltzTraP2 interpolated the bands from 188 k-points that symmetry leaves distinct, and misses further points near the edges by about 1 meV.", "Each mass is that of one parabolic band with as many holes and the same conductivity or Seebeck coefficient.", "The values without an axis are for grains of all orientations side by side.", "While one sign of carrier conducts, the coefficient depends on how the relaxation time changes with energy, and not on its length. The second set of values has scattering in proportion to the density of states, which in doped crystals missed measurements by more, nearly always falling short, and sometimes had the wrong sign.", "Doping only moves the Fermi level in the static crystal's bands, which is crude at 10²¹ per cm³. Phonon drag and polarons are left out, and whether the crystal can be so doped or so heated isn't calculated.", "The remaining notes are on the crystal's structure and ground state.", "The gap in r²SCAN is typically 20 to 30% too narrow, by our tests."], "caution": "Some of these results are doubtful; see the notes after them.", "structure": {"cell": {"a": 5.946, "c": 8.412}, "sites": [["Ba", "4b", 0, 0.5, 0.25], ["Zr", "4c", 0, 0, 0], ["O", "4a", 0, 0, 0.25], ["O", "8h", 0.2429, 0.7429, 0]], "relaxed_in": "r²SCAN", "starting_structure": "a calculated one from the Materials Project"}, "values": {"net_doping_per_cm3": [1e+18, 1e+19, 1e+20, 1e+21], "seebeck_coefficient_microvolt_per_K": {"300 K": [740, 542, 345, 157], "600 K": [813, 615, 417, 221], "900 K": [850, 651, 453, 255]}, "seebeck_coefficient_with_scattering_by_density_of_states_microvolt_per_K": {"300 K": [678, 480, 290, 136], "600 K": [789, 590, 394, 206], "900 K": [830, 632, 433, 238]}, "seebeck_coefficient_by_axis_microvolt_per_K": {"a": {"300 K": [744, 546, 349, 159], "600 K": [816, 617, 419, 223], "900 K": [852, 654, 456, 258]}, "c": {"300 K": [732, 534, 338, 154], "600 K": [809, 611, 413, 218], "900 K": [844, 646, 447, 250]}}, "conductivity_over_relaxation_time_1e18_per_ohm_m_s": {"300 K": [0.015, 0.15, 1.4, 14], "600 K": [0.014, 0.14, 1.4, 14], "900 K": [0.013, 0.13, 1.3, 13]}, "conductivity_over_relaxation_time_by_axis_1e18_per_ohm_m_s": {"a": {"300 K": [0.014, 0.14, 1.4, 14], "600 K": [0.014, 0.14, 1.4, 14], "900 K": [0.013, 0.13, 1.3, 13]}, "c": {"300 K": [0.015, 0.15, 1.5, 15], "600 K": [0.014, 0.14, 1.4, 14], "900 K": [0.013, 0.13, 1.3, 13]}}, "fermi_level_below_the_valence_band_top_eV": {"300 K": [-0.15, -0.09, -0.03, 0.05], "600 K": [-0.36, -0.24, -0.12, 0.01], "900 K": [-0.59, -0.41, -0.23, -0.04]}, "conductivity_mass_in_electron_masses": {"300 K": [1.9, 1.9, 1.9, 2.0], "600 K": [2.0, 2.0, 2.0, 2.0], "900 K": [2.1, 2.1, 2.1, 2.1]}, "seebeck_mass_in_electron_masses": {"300 K": [6.8, 6.8, 6.8, 6.5], "600 K": [6.0, 6.0, 5.9, 5.8], "900 K": [5.3, 5.3, 5.2, 5.1]}, "highest_power_factor_over_relaxation_time_1e10_W_per_m_K2_s": {"300 K": 35, "600 K": 67, "900 K": 87}, "doping_at_that_power_factor_per_cm3": {"300 K": 1e+21, "600 K": 1e+21, "900 K": 1e+21}, "seebeck_coefficient_at_that_power_factor_microvolt_per_K": {"300 K": 157, "600 K": 221, "900 K": 255}, "gap_of_these_bands_eV": 4.67}, "ground_state": {"method": "r²SCAN", "program": "dft", "energy_above_hull_meV_per_atom": 0, "magnetic_order": "none"}, "notes_on_the_results": {"notes": ["The bands are r²SCAN's, corrected by a fit to HSE06's own levels at 54 k-points. Near the edges the fit misses a point that is left out of it by about 2 meV, on average.", "The bands have a gap of 4.67 eV, against a gap of 3.71 eV in r²SCAN with spin–orbit coupling.", "Within 0.3 eV of their top, the valence bands have maxima at Γ (one valley, shared by 2 bands), at Γ (one valley, 0.02 eV lower) and at Γ (one valley, shared by 2 bands, 0.23 eV lower).", "The highest power factor is sought among the dopings of 10¹⁷ to 10²¹ per cm³ that give the coefficient the carriers' own sign, and leave the Fermi level within 0.5 eV of the gap. At 300, 600 and 900 K it is still rising at one of those limits."], "on_the_method": {"known_error": "In our only tests with gaps over 1 eV in r²SCAN, on three oxides and TiCoSb, whose gaps reach 2.2 eV, it fell short of all 14 measured coefficients, typically by a third."}}, "run_times": {"this_property": ["r²SCAN+SOC single point with band energies, 3 runs (10 atoms, 75 k-points): from 10 s (bands at 30 k-points) to 19 s (bands at 120 k-points) on 16 vCPUs (AMD EPYC), summing to 39 s.", "r²SCAN+SOC single point with band energies, 2 runs (10 atoms, 75 k-points): 11 s (bands at 4 k-points) and 12 s (bands at 6 k-points) on 4 vCPUs (AMD EPYC).", "Gaussian-process model of a hybrid's correction to the bands, 3 runs: 2 s each on 4 vCPUs (AMD EPYC), summing to 6 s.", "HSE06+SOC single point with band energies, 2 runs (10 atoms, 3×3×3 k-mesh, light settings): 70 s (bands at 20 k-points) and 80 s (bands at 28 k-points) on 16 vCPUs (AMD EPYC).", "BoltzTraP2, band interpolation and Boltzmann transport (10 atoms, 12 bands, 188 irreducible k-points): 7 s on 4 vCPUs (AMD EPYC).", "BoltzTraP2, band interpolation and search for valleys (10 atoms, 12 bands, 188 irreducible k-points): 4 s on 4 vCPUs (AMD EPYC).", "Together these used 53 vCPU-minutes."]}}